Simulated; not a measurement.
{"formula": "C16H12CdO5", "space_group": "P2/c", "property": "relaxed structure and formation energy", "method": {"name": "r²SCAN+rVV10", "program": "dft", "known_error": "On molecular and organic crystals with hydrogen in our tests, none with a Hubbard U, it put 14 formation energies 0.1 eV per atom below their measured enthalpies, and made volumes 5% too small, on average. Its competing phases and elements may have used any of our builds. Put on one zero, their energies agreed within 0.13 meV per atom in nine of ten, but about one magnetic run in fifty ended in another state."}, "notes": ["The hull is built from a list of measured and predicted phases of these elements, in the same method. Most of those were relaxed by a learned potential and then loosely by DFT, which in a few left the potential's cell as it was.", "The formation energy leaves out zero-point energy, which matters with so much hydrogen.", "An organic compound can lie far above the hull and still keep, since its bonds change only over high barriers.", "The groups are judged by their atoms' distances, and leave out bonds to metals.", "A label such as H1 counts that element's sites, in the structure's order.", "The formation energy is relative to hcp Cd, H₂ molecules, graphite and O₂ molecules.", "Our list of phases has no other structure of this formula, so none was compared.", "The gap in r²SCAN+rVV10 is typically 20 to 30% too narrow, by our tests."], "caution": "Some of these results are doubtful; see the notes after them.", "structure": {"cell": {"a": 15.122, "b": 6.395, "c": 6.796, "beta": 91.79}, "sites": [["Cd", "2e", 0, 0.164, 0.25], ["H", "4g", 0.0363, 0.3936, 0.6724], ["H", "4g", 0.1813, 0.4461, 0.4641], ["H", "4g", 0.2966, 0.1292, 0.1688], ["H", "4g", 0.3288, 0.4035, 0.9265], ["H", "4g", 0.4462, 0.0217, 0.634], ["H", "4g", 0.4594, 0.2861, 0.9527], ["C", "4g", 0.1413, 0.0538, 0.5921], ["C", "4g", 0.2297, 0.1484, 0.5692], ["C", "4g", 0.2395, 0.3538, 0.5019], ["C", "4g", 0.3048, 0.0292, 0.6159], ["C", "4g", 0.3229, 0.4381, 0.4813], ["C", "4g", 0.388, 0.1142, 0.5957], ["C", "4g", 0.3992, 0.3202, 0.5292], ["C", "4g", 0.4886, 0.4005, 0.5184], ["O", "2e", 0, 0.5125, 0.25], ["O", "4g", 0.0714, 0.1644, 0.5658], ["O", "4g", 0.1369, 0.1359, 0.1418]], "relaxed_in": "r²SCAN+rVV10", "before_relaxation": {"source": "a measured one from the Crystallography Open Database", "space_group": "P2/c", "cell": {"a": 15.161, "b": 6.443, "c": 7.137, "beta": 91.87}, "sites": [["Cd", "2e", 0, 0.1644, 0.25], ["H", "4g", 0.025, 0.416, 0.67], ["H", "4g", 0.1862, 0.4426, 0.4629], ["H", "4g", 0.2961, 0.0842, 0.1619], ["H", "4g", 0.3263, 0.4204, 0.9294], ["H", "4g", 0.4344, 0.0534, 0.6244], ["H", "4g", 0.4682, 0.3089, 0.9682], ["C", "4g", 0.1378, 0.0719, 0.5923], ["C", "4g", 0.2269, 0.164, 0.5665], ["C", "4g", 0.2359, 0.3644, 0.4963], ["C", "4g", 0.3018, 0.0495, 0.6148], ["C", "4g", 0.32, 0.446, 0.4766], ["C", "4g", 0.3849, 0.1328, 0.5933], ["C", "4g", 0.3954, 0.3313, 0.5265], ["C", "4g", 0.4875, 0.4076, 0.515], ["O", "2e", 0, 0.5091, 0.25], ["O", "4g", 0.0686, 0.1761, 0.5551], ["O", "4g", 0.1339, 0.1107, 0.1541]]}}, "values": {"formation_energy_eV_per_atom": -0.339, "energy_above_hull_meV_per_atom": 156, "cohesive_energy_eV_per_atom": 5.25, "band_gap_eV": 1.94, "gap_is_direct": false, "least_direct_gap_eV": 2.08, "density_g_per_cm3": 2.01, "volume_Å3_per_atom": 9.66, "magnetic_order": "none", "covalent_groups_of_non_metals_per_formula_unit": {"H2O": 1, "C16H10O4": 1}, "dimensions_of_bonding": 3, "is_polar": false, "nearest_neighbours_Å": {"H–O": 0.98, "H–C": 1.08, "C–O": 1.26, "C–C": 1.34, "Cd–O": 2.23}, "neighbours": {"Cd": "7 O (3 at 2.23, 2 at 2.37 and 2 at 2.69 Å)", "H1": "1 O at 0.98 Å, facing 1 O at 1.73 Å (O–H···O 159°)", "H2, H3, H4, H5 and H6": "1 C at 1.08 to 1.09 Å", "C1": "2 O at 1.26 and 1.28 Å (121° apart) and 1 C at 1.48 Å", "C2 and C7": "3 C at 1.40 to 1.48 Å", "C3, C4, C5, C6 and C8": "1 H at 1.08 to 1.09 Å and 2 C at 1.34 to 1.45 Å (C–C–C 120 to 126°)", "O1": "2 H at 0.98 Å (104° apart) and 1 Cd at 2.23 Å", "O2": "1 C at 1.28 Å and 2 Cd at 2.37 and 2.69 Å", "O3": "1 C at 1.26 Å and 1 Cd at 2.23 Å (C–O–Cd 103°)"}, "shortest_distances_of_other_pairs_Å": {"Cd–C": 2.79, "Cd–Cd": 3.99}, "lowest_mixture_of_other_formulas": [{"formula": "C", "share_of_atoms": 0.441}, {"formula": "H2O", "space_group": "R-3", "share_of_atoms": 0.265, "formation_energy_eV_per_atom": -1.067, "structure_is_from": "the Materials Project"}, {"formula": "CH4", "space_group": "I-43m", "share_of_atoms": 0.147, "formation_energy_eV_per_atom": -0.258, "structure_is_from": "the Materials Project"}, {"formula": "Cd(OH)2", "space_group": "Cm", "share_of_atoms": 0.147, "formation_energy_eV_per_atom": -1.19, "structure_is_from": "the Materials Project"}], "energy_above_that_mixture_meV_per_atom": 156}, "measured": ["Measured at an unlisted temperature: a = 15.161 Å, b = 6.443 Å, c = 7.137 Å and β = 91.87° (Wang et al., Crystal Growth & Design, 2008; COD 4503256). The relaxed volume is 5.7% smaller. In the measured cell, the relaxed fractional coordinates put every atom but H within 0.20 Å of its measured place, and every H within 0.30 Å. A measured place of H is often rough, above all where it was found with X-rays, which hardly see H and put it too near the atom that it is bonded to."], "notes_on_the_results": {"notes": ["DFT reaches this structure both by itself and after a learned potential has taken the relaxation's first steps. No distortion of lower symmetry was looked for, except any that an order of spins or orbitals brings, so the crystal may be unstable against one.", "Its volume ends 6% smaller than in the measured structure from which it began.", "Through its 7 O, Cd shares edges with 2 Cd. That count leaves out C.", "No moments survive from a start with parallel spins.", "The band gap is indirect, from the zone-boundary point k = (0.5, 0, 0) to the zone-boundary point k = (0.5, 0.5, 0). The least direct gap lies at the zone-boundary point k = (0.5, 0.5, 0). Here k is in the reciprocal axes of the conventional cell."]}, "run_times": {"relaxation_and_ground_state": ["The learned potential PET-MAD, first guess at the structure, which DFT may not use (68 atoms): 51 s on 4 vCPUs (AMD EPYC).", "r²SCAN+rVV10 single point, 3 runs (68 atoms): from 17 s (18 k-points, spin-polarised) to 20 s (60 k-points) on 16 vCPUs (AMD EPYC), summing to 56 s.", "r²SCAN+rVV10 relaxation, 3 runs (68 atoms): from 15 s (18 k-points, 2 steps) to 30 s (18 k-points, 10 steps) on 16 vCPUs (AMD EPYC), summing to 67 s.", "r²SCAN+rVV10 single point with band energies, 3 runs (68 atoms, 18 k-points): from 14 s (bands at 19 k-points) to 25 s (bands at 45 k-points) on 16 vCPUs (AMD EPYC), summing to 57 s.", "Together these used 51 vCPU-minutes."]}}